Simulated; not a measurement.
{"formula": "MgAl2O4", "space_group": "Cmcm", "property": "point defect", "of": {"defect": "Li on Mg's site"}, "method": {"name": "DD-RSH-CAM supercell at one k-point, with the atoms held where r²SCAN left them after a search in PBEsol, and corrected for its size", "program": "VASP 6.6.1, with our DFT code for the band gap and the permittivities, and pydefect 0.10.1 for the correction", "known_error": "Four deep acceptors' levels were 0.4 to 1.2 eV deeper than measured."}, "notes": ["Charges from +1 to −1 were calculated, in a supercell of 112 atoms whose images lie 10.7 Å apart. There, at one mean-value k-point, away from Γ, VASP relaxed seven defect structures with PBEsol, and then, with r²SCAN, the best at each charge that the defect held. A relaxation stops, often at its first step in the second functional, once it is predicted to gain under 4 meV more in the first or 8 meV in the second, and that gain is counted. One that runs out of steps may have up to 50 meV left. The size correction (after Kumagai and Oba) uses a static permittivity of 11.5 to 18.4 by axis.", "This Li has no valence electron left to give once the defect's charge is −1, so at +1 the further holes are on the host's atoms, some of which may have formed a new bond. Only the nearest neighbours are listed, so longer bonds may be left out.", "The remaining notes are on the crystal's structure and ground state.", "The gap in r²SCAN is typically 20 to 30% too narrow, by our tests."], "caution": "Some of these results are doubtful; see the notes after them.", "values": {"host_band_gap_eV": 9.09, "stable_charges": [1, 0, -1], "further_charges_may_be_stable": true, "transition_levels": [{"charges": "+1/0", "above_valence_band_eV": 1.39, "below_conduction_band_eV": 7.71}, {"charges": "0/-1", "above_valence_band_eV": 2.17, "below_conduction_band_eV": 6.93}]}, "structure": {"cell": {"a": 2.775, "b": 9.17, "c": 9.372}, "sites": [["Mg", "4c", 0, 0.1113, 0.25], ["Al", "8f", 0, 0.3656, 0.0731], ["O", "4a", 0, 0, 0], ["O", "4c", 0, 0.4518, 0.25], ["O", "8f", 0, 0.2699, 0.6101]], "relaxed_in": "r²SCAN", "starting_structure": "a calculated one from the Open Quantum Materials Database"}, "ground_state": {"method": "r²SCAN", "program": "our DFT code", "energy_above_hull_meV_per_atom": 97, "magnetic_order": "none"}, "notes_on_the_results": {"notes": ["VASP then ran DD-RSH-CAM on three of the defect's structures and on the perfect cell, with the atoms held. Those are the states that were stable in r²SCAN or might become so, and the hybrid hasn't tested any other charge. The valence-band top is the perfect cell's highest level, moved by r²SCAN's step from its k-point to the true top, and the gap of 9.1 eV is DD-RSH-CAM's by our DFT code. DD-RSH-CAM's share of exact exchange falls from 100% at short range to 32% at long range, which is the inverse of the crystal's electronic permittivity, and is half way between at 0.3 Å.", "As the Fermi level rises through the gap, the defect's charge goes from +1 to 0, then −1. (+1/0) lies 1.39 eV above the valence-band top and 7.71 eV below the conduction-band bottom. (0/−1) lies 2.17 eV above the valence-band top and 6.93 eV below the conduction-band bottom.", "Counting from the valence-band top, the study from r²SCAN's energies, in HSE06's gap of 7.1 eV, has (0/−1) at 1.62 eV. That puts (0/−1) 5.50 eV below HSE06's conduction-band bottom. That study's energy at a charge of 0 isn't plain r²SCAN's, whose self-interaction tends to spread a carrier. The trapped hole's energy is taken from its orbital, as calculated in the same structure without that carrier.", "At a charge of −1, it has 6 O at 1.95 to 2.30 Å, where Mg had 6 O at 2.02 to 2.20 Å. At a charge of 0, with one unpaired electron and 81% of the atoms' spin on one O, it has 6 O at 1.99 to 2.24 Å, where Mg had 6 O at 2.02 to 2.20 Å. At a charge of +1, it has 6 O at 2.01 to 2.08 Å, where Mg had 6 O at 2.02 to 2.20 Å, and lies 0.3 Å off the site.", "At a charge of +1, DD-RSH-CAM leaves a force of 1.5 eV/Å, net of any in the perfect cell, on an atom, so that state might gain up to some tenths of an eV by relaxing. With self-interaction taken out, the study in r²SCAN traps a hole 1.62 eV from the valence-band top, at a charge of 0. Methods can differ by half an eV or more on such a carrier, even on one structure.", "No starting structure put a second hole into the first one's distortion, so a state with two may lie lower than any here, which would deepen its level or add one.", "In the study in r²SCAN, the last hole at a charge of +1 is bound hardly more deeply, if at all, than one that traps itself in the perfect crystal, which gains 0.88 eV with its self-interaction avoided. So it may belong or pass to the host, and that charge may not be stable. In our tests on nine oxides of Zn, Cd or main-group metals, DD-RSH-CAM's gap was always wider than the measured one, by 0.7 eV on average. So this gap may be too wide, and levels may lie nearer one edge or both than is given.", "The remaining notes are on the crystal's structure and ground state.", "The crystal lies 97 meV per atom above another structure of this formula, a measured one (COD 9005807) in space group Fd-3m."]}, "run_times": {"this_property": ["Our DFT code, r²SCAN DFPT permittivity and Born charges with their ground state (14 atoms, 80 k-points, further k-points of its own for the field's response): 6 s on 16 vCPUs (AMD EPYC).", "Our DFT code, RPA@r²SCAN dielectric matrix at one q-point with its ground state (14 atoms, 5 k-points, 1,071 empty bands, 150 eV screening cutoff): 10 s on 16 vCPUs (AMD EPYC).", "Our DFT code, DD-RSH-CAM single point (14 atoms, 40 k-points): 15 s on 16 vCPUs (AMD EPYC).", "Our DFT code, DD-RSH-CAM's screened stand-in single point with band energies (14 atoms, 40 k-points, bands at 3 k-points): 24 s on 16 vCPUs (AMD EPYC).", "Our DFT code, r²SCAN single point (14 atoms, 80 k-points): 6 s on 4 vCPUs (AMD EPYC).", "Our DFT code, HSE06 single point with band energies (14 atoms, 40 k-points, bands at 3 k-points): 22 s on 16 vCPUs (AMD EPYC).", "Our DFT code, r²SCAN single point with band energies (14 atoms, 225 k-points, bands at 4 k-points): 14 s on 4 vCPUs (Intel Xeon).", "Our DFT code, r²SCAN DFPT Γ-point phonons, permittivity and Born charges with their ground state (14 atoms, 80 k-points, further k-points of its own for the field's response): 14 s on 16 vCPUs (AMD EPYC).", "pydefect, finite-size charge corrections, 17 runs: 2 to 3 s each on 4 vCPUs, summing to 37 s.", "Its runs, timed or not, include those on the perfect crystal, and the semilocal search for the defect's structures."]}}